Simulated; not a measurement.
{"formula": "Rb2BeGeCl6", "space_group": "R3m", "property": "Bader charges", "method": {"name": "r²SCAN+rVV10, with Bader's analysis of the density", "program": "our DFT code", "known_error": "In our tests on over 100 crystals, our DFT code's and VASP's mean charges of an element differed by 0.01 e in the median, and by about 0.3 e at most, in perchlorates, where our DFT code's match a calculation with all the electrons."}, "notes": ["Sites are numbered by element in the order of the structure's list, and are given only where an element's atoms differ by 0.05 e or more.", "A Bader charge is not an oxidation state: in a salt it's usually smaller, and in an alloy it also counts how the atoms share the space.", "Our own script averages the atoms' charges, and gives any maximum of the density on a bond between two like atoms of a non-metal or metalloid to those atoms.", "The remaining notes are on the crystal's structure and ground state.", "The gap of a halide in r²SCAN+rVV10 is typically 25 to 35% too narrow, by our tests."], "structure": {"cell": {"a": 7.07, "c": 19.747}, "sites": [["Rb", "3a", 0, 0, 0], ["Rb", "3a", 0, 0, 0.4952], ["Be", "3a", 0, 0, 0.7039], ["Ge", "3a", 0, 0, 0.2436], ["Cl", "9b", 0.1689, 0.8311, 0.8494], ["Cl", "9b", 0.1775, 0.8225, 0.3604]], "relaxed_in": "r²SCAN+rVV10", "starting_structure": "a calculated one from the Alexandria database"}, "values": {"mean_charges_e": {"Rb": 0.9, "Be": 1.72, "Ge": 1.13, "Cl": -0.77}, "charges_of_unlike_sites_e": {"Cl1": -0.68, "Cl2": -0.87}, "mean_basin_volumes_Å3": {"Rb": 30.3, "Be": 2.1, "Ge": 17.9, "Cl": 33.9}}, "ground_state": {"method": "r²SCAN+rVV10", "program": "our DFT code", "energy_above_hull_meV_per_atom": 55, "magnetic_order": "none"}, "notes_on_the_results": {"notes": ["The remaining notes are on the crystal's structure and ground state.", "The crystal's relaxation began in space group R3 with 10 atoms in the primitive cell, and ended within 0.03 Å of the higher symmetry of space group R3m."]}, "run_times": {"this_property": ["Our DFT code, r²SCAN+rVV10 single point with Bader charges (10 atoms, 162 k-points): 20 s on 4 vCPUs (AMD EPYC)."]}}